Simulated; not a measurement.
{"formula": "Na3InCr2Se6", "space_group": "C2/m", "property": "magnetic ordering temperature, exchange couplings and magnons", "method": {"name": "r²SCAN fit to collinear orders' energies, with a classical Monte Carlo", "program": "The DFT code and UppASD 6.0.2", "known_error": "On insulators in our tests, it came within a quarter of the measured ordering temperature for 8 of 17, and was mostly too high."}, "notes": ["These values belong to the calculated collinear order, which may well not be the real one, and another order would have others.", "The couplings are from the energies of collinear orders, with the relaxed crystal held. 16 runs were made, in cells of up to 24 atoms. The k-meshes have 18 to 36 points.", "The Curie–Weiss temperature is much rougher than an ordering temperature, and can have the wrong sign where couplings compete.", "A coupling's neighbours are the number of such pairs that an atom of its first site has, on average.", "With the same couplings, quantum spins S would have mean-field and Curie–Weiss temperatures (S + 1)/S times as large as these classical ones.", "For Cr, Mn, Fe and Ni, r²SCAN's couplings are about 1.2 to 2.2 times too strong (judging by Alaei et al., arXiv:2504.15764). Classical spins order too low, which partly hides that in the temperature.", "The remaining notes are on the crystal's structure and ground state.", "r²SCAN can choose the wrong magnetic order, or give one to a crystal that really has none."], "caution": "Some of these results are doubtful; see the notes after them.", "structure": {"cell": {"a": 6.655, "b": 11.53, "c": 7.195, "beta": 108.09}, "sites": [["Na", "2a", 0, 0, 0], ["Na", "4g", 0, 0.3378, 0], ["In", "2d", 0, 0.5, 0.5], ["Cr", "4h", 0, 0.1671, 0.5], ["Se", "4i", 0.2178, 0, 0.7087], ["Se", "8j", 0.2458, 0.324, 0.7084]], "relaxed_in": "r²SCAN", "starting_structure": "a calculated one from the Alexandria database"}, "values": {"curie_temperature_K": null, "mean_field_temperature_K": null, "curie_weiss_temperature_K": 118, "model_keeps_the_order": null, "magnon_bandwidth_meV": null, "mean_spins_with_what_they_induce_μB": {"Cr": 3.0}, "chief_couplings": [{"pair": "Cr–Cr", "distance_Å": 3.84, "neighbours": 2, "J_meV": 14.1}, {"pair": "Cr–Cr", "distance_Å": 3.85, "neighbours": 1, "J_meV": 13.2}, {"pair": "Cr–Cr", "distance_Å": 6.66, "neighbours": 2, "J_meV": -1.1}, {"pair": "Cr–Cr", "distance_Å": 6.66, "neighbours": 4, "J_meV": -1.0}, {"pair": "Cr–Cr", "distance_Å": 7.68, "neighbours": 1, "J_meV": -4.8}]}, "ground_state": {"method": "r²SCAN", "program": "dft", "energy_above_hull_meV_per_atom": 13, "magnetic_order": "ferromagnetic", "kind_of_order_is_decided_in_this_method": false}, "notes_on_the_results": {"notes": ["They are fitted to E = −Σ J e·e over pairs of unit vectors, so a positive J favours parallel spins. There are 7 couplings, out to 7.7 Å, which take in those of longer bonds. Of the couplings, 2 are too small to tell from none, and taken as none. The fit has no separate term for one bond within that reach, at 7.69 Å, so its coupling is either missing or taken in by others. The fit misses the energies by 0.52 meV per spin, where those energies span 37 meV per spin. So large a misfit could hide weak couplings that matter, so the results are rough.", "All of one atom's couplings add up to: Cr +30.4 meV.", "Cooled in UppASD, the model ends in a spiral or canted state, 0.69 meV per spin below this order. That gain is 4.3% of the cooled state's energy. In that state the Cr–Cr pairs at 3.84 Å that are parallel in this order have a mean cosine of +0.89, and the Cr–Cr pairs at 7.68 Å that are parallel in this order have a mean cosine of −0.05. The gain is under twice what the fit misses its own energies by, so it doesn't show which state is really lower.", "In a classical Monte Carlo (UppASD) the cooled state orders at 24 K, against 123 K in mean field. Since that state isn't the collinear order that was calculated, neither of its temperatures is given as a value. In one direction its order has next to no stiffness, since its layers or chains are hardly coupled or since couplings cancel, and a lone layer or chain of such spins never quite orders. So the Monte Carlo's figure is only an estimate: the temperature at which the order spreads across the finite sample that was simulated, or across one of its layers. Whether and where the real crystal orders would depend on its anisotropy and on quantum fluctuations, which are left out.", "The remaining notes are on the crystal's structure and ground state.", "The magnetic order is undecided, since the lowest states are too close to rank with confidence.", "The gap depends on the order: in r²SCAN and on the same k-points, another state, with opposed spins and no net moment, has a gap that is 0.16 eV wider.", "Without a U, the gap in r²SCAN of a compound with moments on an open d shell can be several times too narrow."]}, "run_times": {"this_property": ["r²SCAN single point, 5 runs (spin-polarised): from 10 s (12 atoms, 36 k-points) to 52 s (24 atoms, 18 k-points) on 4 vCPUs, summing to 2.7 min.", "r²SCAN single point, 11 runs (24 atoms, spin-polarised): from 9 s to 28 s (both of those: 24 k-points) on 16 vCPUs (Intel Xeon), summing to 3.4 min.", "UppASD, classical Heisenberg Monte Carlo temperature scan with the model's ground state (2 spins and 10 couplings per cell, supercells of some thousands of spins): 38 s on 16 vCPUs (Intel Xeon).", "Together these used 75 vCPU-minutes."]}}